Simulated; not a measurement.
{"series": "Binding of L, with a charge of 0, to give In(III) with 3 × L, at a net charge of +3", "what_changes": "the ligand L", "about": "These values are gathered from the members' own records, and the series may have further members that aren't given here. A pair of members is compared in the methods that have both. The methods disagree on it if two put it in opposite orders, each by more than any stated margin, and it's otherwise too close to tell if one is within that margin. Signs are counted likewise. A percentage is null where the mean size is within the margin. Agreement between methods doesn't show that they're right.", "quantities": [{"quantity": "log₁₀ K of binding, with 12 outer waters", "methods_and_checks": ["Single points in def2-TZVPD and SMD water, with any CCSD(T) in a local approximation (DLPNO) and near its basis limit, on B3LYP-D4's structures and vibrations of the lowest forms that a learned potential proposed, at 25 °C. Any CCSD(T) has ωB97M-V's outer waters. All methods share their arrangements, which scatter by about 6 kJ/mol a solute, so small differences between members may be chance. Against 553 binding constants that were measured, or follow from measured constants, ωB97M-V's values with 12 outer waters were 2.5 powers of ten off on average (50% of their mean size), with a mean error of +1.8. The other methods' average misses were: PBE0-D3(BJ) 3.3, r²SCAN-D4 2.9, CCSD(T) 2.5 (on 131). Between like-charged cases that differ only in the ion or the ligand, the 2741 changes were off by 67% of their measured mean size, and 92% of the 1754 of a power of ten or more had the right sign. Within one oxidation state, the 2708 changes were off by 67% of their measured mean size, and 92% of the 1736 of a power of ten or more had the right sign. The check of ωB97M-V, whose marks were 2 powers of ten, 50% and 85%, was missed."], "members": [{"member": "ammonia, as NH₃", "note": "[In(NH₃)₂(H₂O)₄]³⁺ + NH₃ ⇌ [In(NH₃)₃(H₂O)₃]³⁺ + H₂O.", "ωB97M-V": 4.1, "PBE0-D3(BJ)": 4.1, "r²SCAN-D4": 3.2, "CCSD(T)": 4.2}, {"member": "ethylenediamine, as C₂H₈N₂", "note": "[In(C₂H₈N₂)₂(H₂O)₂]³⁺ + C₂H₈N₂ ⇌ [In(C₂H₈N₂)₃]³⁺ + 2 H₂O. Its record lists a doubt.", "ωB97M-V": 6.0, "PBE0-D3(BJ)": 7.3, "r²SCAN-D4": 4.8}, {"member": "hydroxylamine, as NH₂OH", "note": "[In(NH₂OH)₂(H₂O)₄]³⁺ + NH₂OH ⇌ [In(NH₂OH)₃(H₂O)₃]³⁺ + H₂O.", "ωB97M-V": 1.1, "PBE0-D3(BJ)": 1.6, "r²SCAN-D4": 2.2, "CCSD(T)": 1.3}, {"member": "imidazole, as C₃H₄N₂", "note": "[In(C₃H₄N₂)₂(H₂O)₄]³⁺ + C₃H₄N₂ ⇌ [In(C₃H₄N₂)₃(H₂O)₃]³⁺ + H₂O.", "ωB97M-V": 2.6, "PBE0-D3(BJ)": 2.5, "r²SCAN-D4": 1.9}], "agreement": {"margin": 0.5, "all methods": {"on_each_member's_sign": {"agree": 4, "disagree": 0}, "on_each_pair's_order": {"agree": 5, "disagree": 0, "too_close_to_tell": 1}}, "PBE0-D3(BJ) against ωB97M-V": {"on_each_member's_sign": {"agree": 4, "disagree": 0}, "on_each_pair's_order": {"agree": 6, "disagree": 0}, "mean_difference": 0.425, "mean_absolute_difference_as_percent_of_the_mean_size": 13.8, "mean_absolute_difference_in_changes_between_members_as_percent_of_their_mean_size": 29.0}, "r²SCAN-D4 against ωB97M-V": {"on_each_member's_sign": {"agree": 4, "disagree": 0}, "on_each_pair's_order": {"agree": 5, "disagree": 0, "too_close_to_tell": 1}, "mean_difference": -0.425, "mean_absolute_difference_as_percent_of_the_mean_size": 28.3, "mean_absolute_difference_in_changes_between_members_as_percent_of_their_mean_size": 43.8}, "CCSD(T) against ωB97M-V": {"on_each_member's_sign": {"agree": 2, "disagree": 0}, "on_each_pair's_order": {"agree": 1, "disagree": 0}, "mean_difference": 0.15, "mean_absolute_difference_as_percent_of_the_mean_size": 5.8, "mean_absolute_difference_in_changes_between_members_as_percent_of_their_mean_size": 3.3}}}, {"quantity": "log₁₀ K of binding, with no outer waters", "methods_and_checks": ["Single points in def2-TZVPD and SMD water, with any CCSD(T) in a local approximation (DLPNO) and near its basis limit, on B3LYP-D4's structures and vibrations of the lowest forms that a learned potential proposed, at 25 °C. Each species' form was chosen by ωB97M-V, allowing for outer waters, and so needn't be its lowest without them, or in another method. Against 553 binding constants that were measured, or follow from measured constants, ωB97M-V's values with no outer waters were 9.3 powers of ten off on average (185% of their mean size), with a mean error of +9.3. The other methods' average misses were: PBE0-D3(BJ) 10.0, r²SCAN-D4 10.1, LC-ωPBE-D3(BJ) 10.4, CCSD(T) 9.1 (on 188). Between like-charged cases that differ only in the ion or the ligand, the 2741 changes were off by 121% of their measured mean size, and 93% of the 1754 of a power of ten or more had the right sign. Within one oxidation state, the 2708 changes were off by 120% of their measured mean size, and 93% of the 1736 of a power of ten or more had the right sign. The check of ωB97M-V, whose marks were 2 powers of ten, 50% and 85%, was missed."], "members": [{"member": "ammonia, as NH₃", "note": "[In(NH₃)₂(H₂O)₄]³⁺ + NH₃ ⇌ [In(NH₃)₃(H₂O)₃]³⁺ + H₂O.", "ωB97M-V": 7.0, "PBE0-D3(BJ)": 7.7, "r²SCAN-D4": 7.1, "LC-ωPBE-D3(BJ)": 7.8, "CCSD(T)": 7.1}, {"member": "ethylenediamine, as C₂H₈N₂", "note": "[In(C₂H₈N₂)₂(H₂O)₂]³⁺ + C₂H₈N₂ ⇌ [In(C₂H₈N₂)₃]³⁺ + 2 H₂O. Its record lists a doubt.", "ωB97M-V": 12.8, "PBE0-D3(BJ)": 14.1, "r²SCAN-D4": 12.5, "LC-ωPBE-D3(BJ)": 15.2}, {"member": "hydroxylamine, as NH₂OH", "note": "[In(NH₂OH)₂(H₂O)₄]³⁺ + NH₂OH ⇌ [In(NH₂OH)₃(H₂O)₃]³⁺ + H₂O.", "ωB97M-V": 2.8, "PBE0-D3(BJ)": 3.8, "r²SCAN-D4": 4.0, "LC-ωPBE-D3(BJ)": 3.6, "CCSD(T)": 3.0}, {"member": "imidazole, as C₃H₄N₂", "note": "[In(C₃H₄N₂)₂(H₂O)₄]³⁺ + C₃H₄N₂ ⇌ [In(C₃H₄N₂)₃(H₂O)₃]³⁺ + H₂O.", "ωB97M-V": 5.7, "PBE0-D3(BJ)": 5.8, "r²SCAN-D4": 4.9, "LC-ωPBE-D3(BJ)": 6.6}], "agreement": {"margin": 0.5, "all methods": {"on_each_member's_sign": {"agree": 4, "disagree": 0}, "on_each_pair's_order": {"agree": 6, "disagree": 0}}, "PBE0-D3(BJ) against ωB97M-V": {"on_each_member's_sign": {"agree": 4, "disagree": 0}, "on_each_pair's_order": {"agree": 6, "disagree": 0}, "mean_difference": 0.775, "mean_absolute_difference_as_percent_of_the_mean_size": 11.0, "mean_absolute_difference_in_changes_between_members_as_percent_of_their_mean_size": 12.5}, "r²SCAN-D4 against ωB97M-V": {"on_each_member's_sign": {"agree": 4, "disagree": 0}, "on_each_pair's_order": {"agree": 6, "disagree": 0}, "mean_difference": 0.05, "mean_absolute_difference_as_percent_of_the_mean_size": 8.5, "mean_absolute_difference_in_changes_between_members_as_percent_of_their_mean_size": 20.4}, "LC-ωPBE-D3(BJ) against ωB97M-V": {"on_each_member's_sign": {"agree": 4, "disagree": 0}, "on_each_pair's_order": {"agree": 6, "disagree": 0}, "mean_difference": 1.22, "mean_absolute_difference_as_percent_of_the_mean_size": 17.3, "mean_absolute_difference_in_changes_between_members_as_percent_of_their_mean_size": 15.7}, "CCSD(T) against ωB97M-V": {"on_each_member's_sign": {"agree": 2, "disagree": 0}, "on_each_pair's_order": {"agree": 1, "disagree": 0}, "mean_difference": 0.15, "mean_absolute_difference_as_percent_of_the_mean_size": 3.1, "mean_absolute_difference_in_changes_between_members_as_percent_of_their_mean_size": 2.4}}}, {"quantity": "the product's shortest bond from the centre to that ligand, in Å", "methods_and_checks": ["B3LYP-D4 in C-PCM water, with no outer waters. Each species' form was chosen by ωB97M-V, allowing for outer waters, and so needn't be its lowest without them, or in another method."], "members": [{"member": "ammonia, as NH₃", "note": "In [In(NH₃)₃(H₂O)₃]³⁺.", "B3LYP-D4": 2.228}, {"member": "ethylenediamine, as C₂H₈N₂", "note": "In [In(C₂H₈N₂)₃]³⁺.", "B3LYP-D4": 2.294}, {"member": "hydroxylamine, as NH₂OH", "note": "In [In(NH₂OH)₃(H₂O)₃]³⁺.", "B3LYP-D4": 2.17}, {"member": "imidazole, as C₃H₄N₂", "note": "In [In(C₃H₄N₂)₃(H₂O)₃]³⁺.", "B3LYP-D4": 2.192}]}]}